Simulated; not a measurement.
{"formula": "Ni2V2O7", "space_group": "C2/m", "property": "magnetic ordering temperature, exchange couplings and magnons", "method": {"name": "r²SCAN+U (U = 2.4 eV on Ni and 1 eV on V) fit to collinear orders' energies, with a classical Monte Carlo", "program": "The DFT code and UppASD 6.0.2", "known_error": "On oxides and fluorides with a U it was mostly too low, and came within a quarter of the measured ordering temperature for 7 of 9 in our first test but only 1 of 11 in a second, where it gave 0.1 to 2 times the measured one, and it was far too high for a ferromagnetic iodide."}, "notes": ["The couplings are from the energies of collinear orders, with the relaxed crystal held. 20 runs were made, in cells of up to 22 atoms. The k-meshes have 36 to 80 points.", "The magnons are from linear spin-wave theory without anisotropy.", "The Curie–Weiss temperature is much rougher than an ordering temperature, and can have the wrong sign where couplings compete.", "A coupling's neighbours are the number of such pairs that an atom of its first site has, on average.", "With the same couplings, quantum spins S would have mean-field and Curie–Weiss temperatures (S + 1)/S times as large as these classical ones.", "With a U the couplings and magnons may still be too strong. Classical spins order too low, which can hide that in the temperature.", "The remaining notes are on the crystal's structure and ground state.", "In our tests on oxides of divalent Mn or Ni, the gap in r²SCAN with a U was mostly too narrow, by up to 1.8 eV.", "r²SCAN+U can choose the wrong magnetic order, or give one to a crystal that really has none."], "structure": {"cell": {"a": 6.245, "b": 8.577, "c": 4.94, "beta": 101.1}, "sites": [["Ni", "4g", 0, 0.317, 0], ["V", "4i", 0.249, 0, 0.3936], ["O", "2c", 0, 0, 0.5], ["O", "4i", 0.4181, 0, 0.7247], ["O", "8j", 0.2311, 0.1675, 0.2061]], "relaxed_in": "r²SCAN+U (U = 2.4 eV on Ni and 1 eV on V)", "starting_structure": "a calculated one from the Open Quantum Materials Database"}, "values": {"neel_temperature_K": 7.0, "mean_field_temperature_K": 13, "curie_weiss_temperature_K": 2.5, "model_keeps_the_order": true, "magnon_bandwidth_meV": 5.6, "fastest_magnon_speed_km_per_s": 1.0, "slowest_magnon_speed_km_per_s": 0.46, "mean_spins_with_what_they_induce_μB": {"Ni": 2.0}, "chief_couplings": [{"pair": "Ni–Ni", "distance_Å": 3.14, "neighbours": 1, "spins": "parallel", "J_meV": 1.95}, {"pair": "Ni–Ni", "distance_Å": 3.33, "neighbours": 2, "spins": "parallel", "J_meV": 0.02}, {"pair": "Ni–Ni", "distance_Å": 4.94, "neighbours": 2, "spins": "opposed", "J_meV": -0.06}, {"pair": "Ni–Ni", "distance_Å": 5.31, "neighbours": 4, "spins": "parallel", "J_meV": 0.08}, {"pair": "Ni–Ni", "distance_Å": 5.44, "neighbours": 1, "spins": "parallel", "J_meV": -0.32}, {"pair": "Ni–Ni", "distance_Å": 5.44, "neighbours": 2, "spins": "opposed", "J_meV": -0.21}, {"pair": "Ni–Ni", "distance_Å": 5.85, "neighbours": 2, "spins": "opposed", "J_meV": -0.01}, {"pair": "Ni–Ni", "distance_Å": 6.25, "neighbours": 2, "spins": "parallel", "J_meV": -0.01}, {"pair": "Ni–Ni", "distance_Å": 6.83, "neighbours": 4, "spins": "opposed", "J_meV": -0.01}, {"pair": "Ni–Ni", "distance_Å": 7.18, "neighbours": 2, "spins": "opposed", "J_meV": -0.02}, {"pair": "Ni–Ni", "distance_Å": 7.35, "neighbours": 2, "spins": "opposed", "J_meV": -0.35}]}, "ground_state": {"method": "r²SCAN+U", "program": "dft", "energy_above_hull_meV_per_atom": 51, "magnetic_order": "antiferromagnetic"}, "notes_on_the_results": {"notes": ["They are fitted to E = −Σ J e·e over pairs of unit vectors, so a positive J favours parallel spins. There are 11 couplings, out to 7.3 Å, which take in those of longer bonds. The fit has no separate term for 2 bonds within that reach. The fit misses the energies by 0.00 meV per spin, where those energies span 3.2 meV per spin.", "All of one atom's couplings add up to: Ni +3.32 meV. In such a sum each counts as positive where it favours this order. In the model, parallel spins lie 1.3 meV per spin above this order, with the structure held.", "In the model this order is stable against every small turn, so no spiral, canting or other order lies lower.", "The remaining notes are on the crystal's structure and ground state.", "The crystal lies 51 meV per atom above another structure of this formula, a measured one (COD 9007601) in space group P2_1/c."]}, "run_times": {"this_property": ["r²SCAN+U single point, 13 runs (spin-polarised): from 13 s (11 atoms, 80 k-points) to 39 s (22 atoms, 40 k-points) on 4 vCPUs (AMD EPYC), summing to 5.2 min.", "r²SCAN+U single point, 7 runs (22 atoms, spin-polarised): from 11 s (40 k-points) to 19 s (48 k-points) on 16 vCPUs, summing to 98 s.", "UppASD, classical Heisenberg Monte Carlo temperature scan with the model's ground state and spin waves (4 spins and 48 couplings per cell, supercells of some thousands of spins): 19 s on 16 vCPUs (AMD EPYC).", "Together these used 52 vCPU-minutes."]}}